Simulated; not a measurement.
{"material": "GaN/In₀.₁₈₇₅Al₀.₈₁₂₅N on ZnO(0001)", "family": "junctions of wurtzite nitrides and oxides", "design": {"substrate": "ZnO", "face": "0001", "first": "GaN", "second": "In0.1875Al0.8125N"}, "junction": "GaN/In₀.₁₈₇₅Al₀.₈₁₂₅N on ZnO(0001)", "substrate": "ZnO", "face": "0001", "method": "VASP 6.6.1, with our DFT code for larger cells. Each layer is strained to the substrate's lattice and relaxed in r²SCAN+rVV10. Its band edges are HSE06's, plus the shift that spin–orbit coupling gives the valence edge in r²SCAN. A superlattice of the two, relaxed in r²SCAN, lines them up. An alloy's conduction edge is the centre of its lowest unfolded valley. For the second layer, our DFT code then relaxed the small cell and several random ones of 256 atoms in r²SCAN+rVV10, under the same strain, and calculated their levels in HSE06. The random cells' mean edges take the place of the small cell's. They are lined up with that cell by the mean potential at their atoms. The two programs' energies are matched at the small cell's highest filled and lowest empty levels, and our DFT code's unfolded weights are scaled to match VASP's in the small cell. The superlattice, the spin–orbit shift and the structures that are shown are the small cell's.", "check_against_measurements": {"summary": "Against ten measured wurtzite junctions, all with GaN or ZnO as one side, changes in the barrier for holes were worse than predicting none. That comes from ScAlN on GaN, which missed a second-hand value (Jin et al., 2020, as quoted by Lonergan et al., 2026) by 0.79 eV. Our DFT code gives the same barrier within 0.01, and the cause is unchecked. Scandium was left out of these rules after that was seen. The other nine missed by 0.07 on average, where their measured barriers average only 0.11 and none is over 0.25, so they miss the bar too. Of four barriers for electrons, two came out at about half the measured value, and one at over twice it. Larger barriers are unchecked, and the gaps weren't scored.", "properties": {"barrier for electrons": {"bar": "missed, with only four measured junctions against the six needed, which were 0.18 eV off on barriers that average 0.33", "least_change_taken_as_resolved": "0.35 eV"}, "barrier for holes": {"bar": "missed, with an error in a change of 0.25 eV, or 0.09 without one junction with scandium, where predicting no change has 0.17 and the bar is half of that", "least_change_taken_as_resolved": "0.35 eV"}}, "failed": {"barrier for holes, counting one junction with scandium, which was then left out of the family": "an error in a change of 0.25 eV, against a bar of 0.09 and 0.17 for predicting no change"}}, "limits": "The atoms are at rest and the interfaces abrupt. Each layer is taken as coherent and uniform, whether or not it could be grown so. This method's gaps are mostly too small, by up to about 0.3 eV in cubic III–V compounds, 0.5 in cubic II–VI ones and 0.9 in ZnO, so it can close a narrow gap that is really open. On this polar face the layers' polarisation gives them fields. The barriers are the steps at the interfaces, without those. In the second layer, the small cell lines indium up in a chain, which tends to lift and split its top valence levels. That is why the edges are from larger cells. The splitting and the structures that are shown, the superlattice's too, have the chain, and aren't the random alloy's. The random cells' standard errors are only from the scatter between them, and their edges aren't known to have converged with their size. In the second layer, the highest level of some random cells is a tail state with little of Γ's weight, and their band itself lies lower. The line-up is the mean over two cuts of the alloy's cell, of which the first is shown. The check against measurements was made without the larger cells, so it doesn't test that step.", "definition": "A barrier is the step in energy that a carrier meets in passing from the first layer into the second, as the mean of the superlattice's two interfaces. For electrons it is the second layer's conduction edge less the first's, and for holes the first layer's valence edge less the second's.", "barriers_eV": {"HSE06": {"electrons": 0.359, "holes": 0.369}, "HSE06 with spin–orbit coupling": {"electrons": 0.359, "holes": 0.371}}, "alignment_as_calculated": "of type I, with both carriers in the first layer", "fields_along_0001_in_the_superlattices_layers_MV_per_cm": [-2.2, 3.0], "first_layer": {"material": "GaN", "cell": "four atoms", "unstrained_a_by_Vegards_law_A": 3.182, "mean_strain_in_plane_percent": 1.45, "strain_along_growth_axis_percent": -0.68, "mean_tensile_stress_in_plane_GPa": 6.2, "mean_bond_lengths_A": {"Ga–N": 1.961}, "band_gap_eV": {"HSE06": 3.035, "HSE06 with spin–orbit coupling": 3.036}, "HSE06_valleys_above_conduction_edge_eV": {"Γ": [0.0], "U": [2.31, 2.31, 2.31], "M": [3.06, 3.06, 3.06], "K": [3.4]}, "r2SCAN_splitting_of_top_two_valence_bands_eV": 0.08, "structure_before_relaxing": {"cell_A": [[3.228, 0.0, 0.0], [-1.614, 2.796, 0.0], [0.0, 0.0, 5.137]], "symbols": ["Ga", "N", "Ga", "N"], "positions_A": [[0.0, 1.864, 1.284], [0.0, 1.864, 3.21], [1.614, 0.932, 3.852], [1.614, 0.932, 0.642]]}, "structure_after_relaxing": {"cell_A": [[3.228, 0.0, 0.0], [-1.614, 2.796, 0.0], [0.0, 0.0, 5.146]], "symbols": ["Ga", "N", "Ga", "N"], "positions_A": [[0.0, 1.864, 1.273], [0.0, 1.864, 3.229], [1.614, 0.932, 3.846], [1.614, 0.932, 0.657]]}}, "second_layer": {"material": "In0.1875Al0.8125N", "cell": "one special quasirandom structure of 32 atoms, and 6 random cells of 256 for its edges", "unstrained_a_by_Vegards_law_A": 3.184, "mean_strain_in_plane_percent": 1.38, "strain_along_growth_axis_percent": -0.49, "mean_tensile_stress_in_plane_GPa": 6.1, "mean_bond_lengths_A": {"Al–N": 1.921, "In–N": 2.114}, "band_gap_eV": {"HSE06": 3.762, "HSE06 with spin–orbit coupling": 3.766}, "standard_errors_of_the_random_cells_mean_eV": {"valence_edge": 0.016, "conduction_edge": 0.004, "gap": 0.017}, "small_cells_HSE06_valleys_above_its_own_conduction_edge_eV": {"Γ": [0.0], "U": [1.77, 1.82, 1.77], "K": [2.34], "M": [2.49, 2.54, 2.49]}, "small_cells_r2SCAN_splitting_of_top_two_valence_bands_by_strain_and_its_low_symmetry_eV": 0.206, "small_cells_own_highest_level_above_the_valence_edge_eV": 0.129, "structure_before_relaxing": {"cell_A": [[6.456, 0.0, 0.0], [-3.228, 5.591, 0.0], [0.0, 0.0, 10.136]], "symbols": ["In", "N", "Al", "N", "Al", "N", "Al", "N", "Al", "N", "Al", "N", "Al", "N", "Al", "N", "In", "N", "Al", "N", "Al", "N", "Al", "N", "Al", "N", "In", "N", "Al", "N", "Al", "N"], "positions_A": [[0.0, 1.864, 1.267], [0.0, 1.864, 3.168], [1.614, 0.932, 3.801], [1.614, 0.932, 0.634], [0.0, 1.864, 6.335], [0.0, 1.864, 8.236], [1.614, 0.932, 8.869], [1.614, 0.932, 5.702], [-1.614, 4.659, 1.267], [-1.614, 4.659, 3.168], [0.0, 3.727, 3.801], [0.0, 3.727, 0.634], [-1.614, 4.659, 6.335], [-1.614, 4.659, 8.236], [0.0, 3.727, 8.869], [0.0, 3.727, 5.702], [3.228, 1.864, 1.267], [3.228, 1.864, 3.168], [4.842, 0.932, 3.801], [4.842, 0.932, 0.634], [3.228, 1.864, 6.335], [3.228, 1.864, 8.236], [4.842, 0.932, 8.869], [4.842, 0.932, 5.702], [1.614, 4.659, 1.267], [1.614, 4.659, 3.168], [3.228, 3.727, 3.801], [3.228, 3.727, 0.634], [1.614, 4.659, 6.335], [1.614, 4.659, 8.236], [3.228, 3.727, 8.869], [3.228, 3.727, 5.702]]}, "structure_after_relaxing": {"cell_A": [[6.456, 0.0, 0.0], [-3.228, 5.591, 0.0], [0.0, 0.0, 10.17]], "symbols": ["In", "N", "Al", "N", "Al", "N", "Al", "N", "Al", "N", "Al", "N", "Al", "N", "Al", "N", "In", "N", "Al", "N", "Al", "N", "Al", "N", "Al", "N", "In", "N", "Al", "N", "Al", "N"], "positions_A": [[-0.0, 1.863, 1.269], [-0.0, 1.862, 3.434], [1.628, 0.906, 3.894], [1.597, 0.786, 0.475], [-0.0, 1.869, 6.324], [-0.0, 1.878, 8.243], [1.606, 0.914, 8.788], [1.616, 0.909, 5.807], [-1.593, 4.68, 1.185], [-1.481, 4.748, 3.12], [0.0, 3.769, 3.828], [0.0, 3.86, 0.563], [-1.601, 4.652, 6.39], [-1.603, 4.647, 8.266], [0.0, 3.741, 8.834], [-0.0, 3.747, 5.752], [3.228, 1.843, 1.214], [3.228, 1.714, 3.359], [4.828, 0.906, 3.894], [4.859, 0.786, 0.475], [3.228, 1.849, 6.386], [3.228, 1.864, 8.291], [4.85, 0.914, 8.788], [4.84, 0.909, 5.807], [1.593, 4.68, 1.185], [1.481, 4.748, 3.12], [3.228, 3.767, 3.817], [3.228, 3.876, 0.599], [1.601, 4.652, 6.39], [1.603, 4.647, 8.266], [3.228, 3.75, 8.828], [3.228, 3.728, 5.954]]}}, "superlattice_before_relaxing": {"cell_A": [[6.456, 0.0, 0.0], [-3.228, 5.591, 0.0], [0.0, 0.0, 30.692]], "symbols": ["Ga", "N", "Ga", "N", "Ga", "N", "Ga", "N", "Ga", "N", "Ga", "N", "Ga", "N", "Ga", "N", "Ga", "N", "Ga", "N", "Ga", "N", "Ga", "N", "Ga", "N", "Ga", "N", "Ga", "N", "Ga", "N", "Ga", "N", "Ga", "N", "Ga", "N", "Ga", "N", "Ga", "N", "Ga", "N", "Ga", "N", "Ga", "N", "In", "N", "Al", "N", "Al", "N", "Al", "N", "Al", "N", "Al", "N", "Al", "N", "Al", "N", "In", "N", "Al", "N", "Al", "N", "Al", "N", "Al", "N", "In", "N", "Al", "N", "Al", "N", "In", "N", "Al", "N", "Al", "N", "Al", "N", "In", "N", "Al", "N", "Al", "N", "In", "N"], "positions_A": [[-0.0, 1.864, 1.273], [0.0, 1.864, 3.229], [1.614, 0.932, 3.846], [1.614, 0.932, 0.657], [-0.0, 1.864, 6.419], [0.0, 1.864, 8.375], [1.614, 0.932, 8.992], [1.614, 0.932, 5.802], [-0.0, 1.864, 11.564], [0.0, 1.864, 13.521], [1.614, 0.932, 14.137], [1.614, 0.932, 10.948], [-1.614, 4.659, 1.273], [-1.614, 4.659, 3.229], [-0.0, 3.727, 3.846], [-0.0, 3.727, 0.657], [-1.614, 4.659, 6.419], [-1.614, 4.659, 8.375], [-0.0, 3.727, 8.992], [-0.0, 3.727, 5.802], [-1.614, 4.659, 11.564], [-1.614, 4.659, 13.521], [-0.0, 3.727, 14.137], [-0.0, 3.727, 10.948], [3.228, 1.864, 1.273], [3.228, 1.864, 3.229], [4.842, 0.932, 3.846], [4.842, 0.932, 0.657], [3.228, 1.864, 6.419], [3.228, 1.864, 8.375], [4.842, 0.932, 8.992], [4.842, 0.932, 5.802], [3.228, 1.864, 11.564], [3.228, 1.864, 13.521], [4.842, 0.932, 14.137], [4.842, 0.932, 10.948], [1.614, 4.659, 1.273], [1.614, 4.659, 3.229], [3.228, 3.727, 3.846], [3.228, 3.727, 0.657], [1.614, 4.659, 6.419], [1.614, 4.659, 8.375], [3.228, 3.727, 8.992], [3.228, 3.727, 5.802], [1.614, 4.659, 11.564], [1.614, 4.659, 13.521], [3.228, 3.727, 14.137], [3.228, 3.727, 10.948], [-0.0, 1.863, 16.706], [-0.0, 1.862, 18.871], [1.628, 0.906, 19.331], [1.597, 0.786, 15.912], [-0.0, 1.869, 21.761], [-0.0, 1.878, 23.68], [1.606, 0.914, 24.225], [1.616, 0.909, 21.243], [-1.593, 4.68, 16.622], [-1.481, 4.748, 18.557], [-0.0, 3.769, 19.265], [0.0, 3.86, 16.0], [-1.601, 4.652, 21.827], [-1.603, 4.647, 23.703], [-0.0, 3.741, 24.27], [-0.0, 3.747, 21.189], [3.228, 1.843, 16.651], [3.228, 1.714, 18.796], [4.828, 0.906, 19.331], [4.859, 0.786, 15.912], [3.228, 1.849, 21.823], [3.228, 1.864, 23.728], [4.85, 0.914, 24.225], [4.84, 0.909, 21.243], [1.593, 4.68, 16.622], [1.481, 4.748, 18.557], [3.228, 3.767, 19.254], [3.228, 3.876, 16.035], [1.601, 4.652, 21.827], [1.603, 4.647, 23.703], [3.228, 3.75, 24.265], [3.228, 3.728, 21.391], [-0.0, 1.863, 26.876], [-0.0, 1.862, 29.041], [1.628, 0.906, 29.501], [1.597, 0.786, 26.082], [-1.593, 4.68, 26.792], [-1.481, 4.748, 28.727], [-0.0, 3.769, 29.435], [0.0, 3.86, 26.17], [3.228, 1.843, 26.821], [3.228, 1.714, 28.966], [4.828, 0.906, 29.501], [4.859, 0.786, 26.082], [1.593, 4.68, 26.792], [1.481, 4.748, 28.727], [3.228, 3.767, 29.424], [3.228, 3.876, 26.205]]}, "superlattice_after_relaxing": {"cell_A": [[6.456, 0.0, 0.0], [-3.228, 5.591, 0.0], [0.0, 0.0, 30.692]], "symbols": ["Ga", "N", "Ga", "N", "Ga", "N", "Ga", "N", "Ga", "N", "Ga", "N", "Ga", "N", "Ga", "N", "Ga", "N", "Ga", "N", "Ga", "N", "Ga", "N", "Ga", "N", "Ga", "N", "Ga", "N", "Ga", "N", "Ga", "N", "Ga", "N", "Ga", "N", "Ga", "N", "Ga", "N", "Ga", "N", "Ga", "N", "Ga", "N", "In", "N", "Al", "N", "Al", "N", "Al", "N", "Al", "N", "Al", "N", "Al", "N", "Al", "N", "In", "N", "Al", "N", "Al", "N", "Al", "N", "Al", "N", "In", "N", "Al", "N", "Al", "N", "In", "N", "Al", "N", "Al", "N", "Al", "N", "In", "N", "Al", "N", "Al", "N", "In", "N"], "positions_A": [[-0.0, 1.863, 1.249], [-0.0, 1.862, 3.221], [1.609, 0.93, 3.854], [1.613, 0.906, 0.658], [-0.0, 1.856, 6.42], [0.0, 1.858, 8.37], [1.616, 0.931, 8.972], [1.61, 0.929, 5.806], [0.0, 1.873, 11.525], [0.0, 1.883, 13.486], [1.608, 0.918, 14.054], [1.617, 0.935, 10.93], [-1.594, 4.658, 1.329], [-1.602, 4.655, 3.272], [-0.0, 3.713, 3.869], [-0.0, 3.742, 0.62], [-1.617, 4.655, 6.405], [-1.615, 4.66, 8.36], [0.0, 3.726, 8.956], [-0.0, 3.717, 5.818], [-1.615, 4.652, 11.51], [-1.617, 4.65, 13.458], [0.0, 3.753, 14.096], [0.0, 3.728, 10.908], [3.228, 1.831, 1.3], [3.228, 1.845, 3.254], [4.846, 0.93, 3.854], [4.843, 0.906, 0.658], [3.228, 1.859, 6.404], [3.228, 1.859, 8.359], [4.84, 0.931, 8.972], [4.845, 0.929, 5.806], [3.228, 1.875, 11.54], [3.228, 1.886, 13.507], [4.849, 0.918, 14.054], [4.84, 0.935, 10.93], [1.594, 4.658, 1.328], [1.602, 4.655, 3.272], [3.228, 3.717, 3.838], [3.228, 3.725, 0.836], [1.617, 4.655, 6.405], [1.615, 4.66, 8.36], [3.228, 3.723, 8.956], [3.228, 3.721, 5.799], [1.616, 4.652, 11.51], [1.617, 4.65, 13.458], [3.228, 3.762, 14.121], [3.228, 3.725, 10.908], [0.001, 1.869, 16.743], [0.0, 1.865, 18.902], [1.628, 0.911, 19.364], [1.6, 0.786, 15.968], [-0.0, 1.871, 21.781], [-0.0, 1.88, 23.684], [1.607, 0.914, 24.226], [1.616, 0.911, 21.262], [-1.59, 4.685, 16.679], [-1.478, 4.752, 18.595], [0.0, 3.771, 19.301], [0.0, 3.871, 16.057], [-1.602, 4.653, 21.843], [-1.603, 4.648, 23.706], [-0.0, 3.744, 24.272], [-0.0, 3.748, 21.209], [3.228, 1.847, 16.696], [3.228, 1.718, 18.831], [4.828, 0.911, 19.364], [4.857, 0.786, 15.968], [3.228, 1.851, 21.839], [3.228, 1.866, 23.73], [4.849, 0.914, 24.226], [4.84, 0.911, 21.262], [1.59, 4.685, 16.679], [1.478, 4.752, 18.595], [3.228, 3.772, 19.282], [3.228, 3.886, 16.114], [1.602, 4.653, 21.843], [1.602, 4.648, 23.706], [3.228, 3.753, 24.266], [3.228, 3.73, 21.408], [-0.0, 1.866, 26.853], [-0.0, 1.864, 28.999], [1.626, 0.907, 29.456], [1.598, 0.787, 26.071], [-1.594, 4.681, 26.777], [-1.483, 4.745, 28.699], [-0.0, 3.768, 29.398], [-0.0, 3.863, 26.157], [3.228, 1.848, 26.802], [3.228, 1.719, 28.932], [4.829, 0.907, 29.456], [4.858, 0.787, 26.071], [1.593, 4.681, 26.777], [1.482, 4.745, 28.699], [3.228, 3.769, 29.406], [3.228, 3.879, 26.189]]}, "run_times": ["r²SCAN+rVV10 relaxation of the 32-atom cell in our DFT code (32 atoms): 16 s on 16 vCPUs (Intel Xeon).", "HSE06 levels of the 32-atom cell in our DFT code (32 atoms): 43 s on 16 vCPUs (Intel Xeon).", "r²SCAN+rVV10 relaxation of a random cell of 256 atoms in our DFT code, 6 runs (256 atoms): 147 to 444 s each on 32 vCPUs (AMD EPYC, Intel Xeon).", "HSE06 levels of a random cell of 256 atoms in our DFT code, 6 runs (256 atoms): 80 to 287 s each on 32 vCPUs (AMD EPYC, Intel Xeon)."]}